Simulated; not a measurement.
{"title": "Ligand exchange on a hydrogen-ended face, on Si(100)-(2×1), with one H on each dimer atom: VCl₄ binds at Si–H and loses Cl as HCl", "sort": "ligand exchange on a hydrogen-ended face", "process": "Steps of this sort occur in a precursor's half-cycle of atomic layer deposition. These molecules and this surface are one of many combinations that were calculated for comparison, and need not be a working process.", "equation": "Si–H* + VCl₄ → Si–VCl₃* + HCl", "notation": "A star marks what is bound to the surface.", "surface": "Si(100)-(2×1), with one H on each dimer atom", "molecules": ["VCl₄, vanadium tetrachloride", "HCl, hydrogen chloride"], "series": [{"series": "on several surfaces: VCl₄ binds at X–H and loses Cl as HCl", "what_changes": "the surface", "here": "Si(100)-(2×1), with one H on each dimer atom"}, {"series": "on Si(100)-(2×1), with one H on each dimer atom: MCl₄ binds at Si–H and loses Cl as HCl", "what_changes": "the central atom M", "here": "V"}, {"series": "on Si(100)-(2×1), with one H on each dimer atom: VL₄ binds at Si–H and loses L as HL", "what_changes": "the ligand L", "here": "Cl"}, {"series": "on Si(100)-(2×1), with one H on each dimer atom: a precursor of V binds at Si–H and loses Cl as HCl", "what_changes": "the rest of the precursor", "here": "VCl₄"}], "method": {"slab": "The slab was cut from the bulk crystal, with 7 atomic layers and an H-capped back. The lowest 2 layers and their H are held. The cell has r²SCAN+rVV10's own lattice constants. This is the flat monohydride, whereas a wafer that was last cleaned in HF is rougher and richer in H. For this record DFT relaxed all but the 32 held atoms of the slab's 80 (Si₅₆H₂₄), in a periodic cell of 10.87 by 10.87 Å at 90° (1.18 nm²) that is 27.5 Å high.", "dft": "Plane-wave PAW DFT in our DFT code, with a cutoff of 510 eV (around which the plane waves fade out), a 2×2 mesh of k-points shifted from Γ by 0.5 and 0.5 of a step, Gaussian smearing of 0.01 eV and a dipole correction. Each gas is one molecule in a box, at the same cutoff. Structures were converged on r²SCAN+rVV10's own forces, to 0.03 eV/Å unless a doubt says otherwise, by our optimiser, in which a learned potential only chooses the next point. Each energy is then a single point with a search for lower electronic states, magnetic ones included. The values in HSE06-D3(BJ), rev-vdW-DF2 and RPBE are such single points on r²SCAN+rVV10's structures, and not those methods' own minima or saddles. RPBE has no dispersion term, so can put a state that dispersion binds, as it does a large adsorbed molecule, far too high.", "search": "Paths were searched with the potential PET-MAD (PET-MAD-S 1.6, learned from r²SCAN without spin), with D3(BJ) added. From 2 choices of reacting atoms it relaxed 211 poses with the bonds half made, tried to climb from 23 of them to saddles, and drove the bonds from 20 other starts, and found 31 paths, repeats included. A second learned potential made 133 further searches for saddles and relaxed 200 poses of the adsorbed gas. 6 of the lowest paths were then tried in DFT. The record gives one that runs downhill from the gas if there is one, and otherwise the lowest, preferring those without side reactions. Each saddle has a negative curvature in DFT, and was followed down on both sides. A lower path, or another reaction altogether, may exist. Any barrier between the gas and the path's start wasn't searched for in DFT.", "clusters": "A value “on a cluster” is the slab's in HSE06-D3(BJ), plus the named method's less HSE06-D3(BJ)'s on H10Cl4Si4V, which is cut from each structure around the reacting atoms, with H on its 8 cut bonds. A gas is its own cluster. Those runs are our DFT code's, all-electron and scalar-relativistic, with the functionals in x2c-TZVPPall with added diffuse functions, and with no counterpoise correction. CCSD(T) is on restricted Hartree–Fock orbitals, with a frozen core and frozen natural orbitals, in x2c-TZVPPall, and MP2 adds the step to x2c-QZVPPall with diffuse functions, without extrapolating. Whatever the cluster leaves out, such as most of a molecule's binding by dispersion, stays the hybrid's. As a test of the cut, the change from r²SCAN+rVV10 to HSE06-D3(BJ) in the barrier differs by 0.11 eV between cluster and slab, or 8% of that value.", "zero_point_terms": "They are harmonic, from the vibrations of 11 atoms at and around the reacting bonds, with all the others held. Each is for r²SCAN+rVV10's own states, and needn't suit a method whose value is between others.", "warnings": "The optimiser's points go through the program's interface for dynamics, which can warn of a trajectory's energy whenever the search jumps to an unrelated structure. A real change of electronic state at a given structure shows against its single point, and is then listed as a doubt."}, "known_errors": ["This sort of step hasn't been checked against measurements. Where 17 of our saddles' energies from the gas were set against experiments, mostly for small molecules on silicon and metals, r²SCAN+rVV10 was off by 0.38 eV on average (70% of their mean size), and too low in 16. On the same structures the error was 0.30 eV (55%) in rev-vdW-DF2, 0.28 eV (51%) in RPBE.", "In 97 random steps of this kind, searched with one potential, a second search with twice the tries found a path more than 0.1 eV lower, or one with no barrier, in 16, where barriers averaged 0.9 eV. Three slower ones hadn't ended, and neither search can find a mechanism that wasn't among its routes.", "On our structures, mostly of non-metals, VASP's single points repeated 133 of r²SCAN+rVV10's barriers to 0.008 eV on average (1% of their mean size), and 159 reaction energies to 0.012 eV (1%). A finer k-mesh moved such values by under 0.01 eV on average (under 1%), and by 0.17 eV at most.", "Energies are electronic ones, extrapolated to no smearing, with no zero-point, thermal or entropy terms and no spin–orbit coupling. They hold for this slab and coverage, and the slab's size wasn't varied for this case."], "reacting_bonds": {"site_and_mechanism": "at a SiH bonded to three Si, with that group's own hydrogen", "bonds_to_form": ["H79–Cl82", "V81–Si55"], "bonds_to_break": ["Si55–H79"], "bonds_free_to_break_or_stay": ["V81–Cl82"]}, "outcome": "One saddle was found on the path.", "values": [{"quantity": "barrier", "definition": "The energy of the saddle less that of the path's start.", "eV": {"r²SCAN+rVV10": 1.25, "CCSD(T) on a cluster": null, "HSE06-D3(BJ)": 1.13, "rev-vdW-DF2": 1.17, "RPBE": 1.59, "ωB97M-V on a cluster": 1.38}, "agreement": "The slab's 3 methods with dispersion span 0.12 eV, or 10% of r²SCAN+rVV10's value.", "zero_point_term_to_add_eV": {"r²SCAN+rVV10": -0.09}}, {"quantity": "saddle's energy from the gas", "definition": "The energy of the saddle less that of the reactants apart. It's negative where the saddle lies below the gas's level.", "eV": {"r²SCAN+rVV10": 0.86, "CCSD(T) on a cluster": null, "HSE06-D3(BJ)": 0.64, "rev-vdW-DF2": 0.8, "RPBE": 1.96, "ωB97M-V on a cluster": 0.93}, "agreement": "The slab's 3 methods with dispersion agree on the sign, and span 0.22 eV, or 26% of r²SCAN+rVV10's value. RPBE, without dispersion, has the same sign as r²SCAN+rVV10.", "zero_point_term_to_add_eV": {"r²SCAN+rVV10": -0.08}}, {"quantity": "reverse barrier", "definition": "The energy of the saddle less that of the path's end.", "eV": {"r²SCAN+rVV10": 0.39, "CCSD(T) on a cluster": null, "HSE06-D3(BJ)": 0.53, "rev-vdW-DF2": 0.33, "RPBE": 0.34, "ωB97M-V on a cluster": 0.8}, "agreement": "The slab's 3 methods with dispersion span 0.20 eV, or 51% of r²SCAN+rVV10's value.", "zero_point_term_to_add_eV": {"r²SCAN+rVV10": -0.09}}, {"quantity": "largest rise", "definition": "Each method's own largest rise from one state to a later one, between the reactants and the products, among the states that it calculated. In r²SCAN+rVV10 it's from the path's start to the saddle.", "eV": {"r²SCAN+rVV10": 1.25, "CCSD(T) on a cluster": null, "HSE06-D3(BJ)": 1.13, "rev-vdW-DF2": 1.17, "RPBE": 1.96, "ωB97M-V on a cluster": 1.38}, "agreement": "The slab's 3 methods with dispersion span 0.12 eV, or 10% of r²SCAN+rVV10's value.", "zero_point_term_to_add_eV": {"r²SCAN+rVV10": -0.09}}, {"quantity": "adsorption energy", "definition": "The energy of the path's start less that of the reactants apart. It's negative where the gas binds, before it reacts. Only places near the reacting sites were searched.", "eV": {"r²SCAN+rVV10": -0.39, "CCSD(T) on a cluster": null, "HSE06-D3(BJ)": -0.49, "rev-vdW-DF2": -0.37, "RPBE": 0.36, "ωB97M-V on a cluster": -0.45}, "agreement": "The slab's 3 methods with dispersion agree on the sign, and span 0.12 eV, or 31% of r²SCAN+rVV10's value. RPBE, without dispersion, has the opposite sign to r²SCAN+rVV10.", "zero_point_term_to_add_eV": {"r²SCAN+rVV10": 0.0}}, {"quantity": "reaction energy", "definition": "The energy of the products apart less that of the reactants apart. It's negative where the step releases energy. The surface after was relaxed from this path's end, and may not be in its lowest form.", "eV": {"r²SCAN+rVV10": 0.64, "CCSD(T) on a cluster": null, "HSE06-D3(BJ)": 0.28, "rev-vdW-DF2": 0.6, "RPBE": 1.19, "ωB97M-V on a cluster": 0.3}, "agreement": "The slab's 3 methods with dispersion agree on the sign, and span 0.36 eV, or 56% of r²SCAN+rVV10's value. RPBE, without dispersion, has the same sign as r²SCAN+rVV10.", "zero_point_term_to_add_eV": {"r²SCAN+rVV10": -0.05}}, {"quantity": "reaction energy before anything leaves", "definition": "The energy of the path's end less that of the reactants apart.", "eV": {"r²SCAN+rVV10": 0.47, "CCSD(T) on a cluster": null, "HSE06-D3(BJ)": 0.11, "rev-vdW-DF2": 0.47, "RPBE": 1.61, "ωB97M-V on a cluster": 0.12}, "agreement": "The slab's 3 methods with dispersion agree on the sign, and span 0.36 eV, or 77% of r²SCAN+rVV10's value. RPBE, without dispersion, has the same sign as r²SCAN+rVV10.", "zero_point_term_to_add_eV": {"r²SCAN+rVV10": 0.01}}, {"quantity": "desorption energy of what leaves", "definition": "The energy of the products apart less that of the path's end. It includes the surface's relaxation afterwards, and no barrier to it was searched for.", "eV": {"r²SCAN+rVV10": 0.17, "CCSD(T) on a cluster": 0.14, "HSE06-D3(BJ)": 0.17, "rev-vdW-DF2": 0.13, "RPBE": -0.43, "ωB97M-V on a cluster": 0.18}, "agreement": "The slab's 3 methods with dispersion agree on the sign, and span 0.04 eV, or 24% of r²SCAN+rVV10's value. RPBE, without dispersion, has the opposite sign to r²SCAN+rVV10.", "zero_point_term_to_add_eV": {"r²SCAN+rVV10": -0.06}}], "rate_constants": {"about": "log₁₀ of rates in s⁻¹ over one saddle at one site, by harmonic transition-state theory. Each takes its method's energies, and r²SCAN+rVV10's quantum vibrations of the atoms that the zero-point terms cover, with those under 50 cm⁻¹ raised to that. The spread is that of the methods with dispersion. It isn't the whole error, since tunnelling, other paths, anharmonic motion and the other atoms' entropy are left out. None is given where a barrier is too low for the theory, or from a molecule that the method binds by under 3kT. They haven't been checked against measurements, and aren't rates of growth or etching.", "tables": [{"of": "From the gas over the saddle. It's for a free site and an ideal gas at 1 Torr, and holds while adsorbed molecules mostly desorb again. None is given where they would mostly fill the site.", "rates": [{"celsius": 100, "log10_per_second": {"r²SCAN+rVV10": -10.4, "HSE06-D3(BJ)": -7.5, "rev-vdW-DF2": -9.6, "RPBE": -25.3, "ωB97M-V on a cluster": -11.4}, "spread_in_decades": 3.9}, {"celsius": 200, "log10_per_second": {"r²SCAN+rVV10": -8.0, "HSE06-D3(BJ)": -5.7, "rev-vdW-DF2": -7.4, "RPBE": -19.7, "ωB97M-V on a cluster": -8.7}, "spread_in_decades": 3.0}, {"celsius": 300, "log10_per_second": {"r²SCAN+rVV10": -6.4, "HSE06-D3(BJ)": -4.5, "rev-vdW-DF2": -5.8, "RPBE": -16.0, "ωB97M-V on a cluster": -7.0}, "spread_in_decades": 2.5}, {"celsius": 400, "log10_per_second": {"r²SCAN+rVV10": -5.2, "HSE06-D3(BJ)": -3.6, "rev-vdW-DF2": -4.7, "RPBE": -13.4, "ωB97M-V on a cluster": -5.7}, "spread_in_decades": 2.1}]}, {"of": "From the path's start over the saddle. The molecule can desorb instead, so this doesn't rank gases by how readily they react.", "rates": [{"celsius": 100, "log10_per_second": {"r²SCAN+rVV10": -3.6, "HSE06-D3(BJ)": -2.1, "rev-vdW-DF2": -2.6, "RPBE": null, "ωB97M-V on a cluster": -5.4}, "spread_in_decades": 3.3}, {"celsius": 200, "log10_per_second": {"r²SCAN+rVV10": -0.3, "HSE06-D3(BJ)": 0.9, "rev-vdW-DF2": 0.5, "RPBE": null, "ωB97M-V on a cluster": -1.7}, "spread_in_decades": 2.6}, {"celsius": 300, "log10_per_second": {"r²SCAN+rVV10": 1.9, "HSE06-D3(BJ)": 2.9, "rev-vdW-DF2": 2.6, "RPBE": null, "ωB97M-V on a cluster": 0.8}, "spread_in_decades": 2.1}, {"celsius": 400, "log10_per_second": {"r²SCAN+rVV10": 3.4, "HSE06-D3(BJ)": 4.3, "rev-vdW-DF2": 4.0, "RPBE": null, "ωB97M-V on a cluster": 2.5}, "spread_in_decades": 1.8}]}, {"of": "Backwards from the path's end over the saddle. The molecule can desorb instead, so this doesn't rank gases by how readily they react.", "rates": [{"celsius": 100, "log10_per_second": {"r²SCAN+rVV10": 8.2, "HSE06-D3(BJ)": 6.2, "rev-vdW-DF2": null, "RPBE": null, "ωB97M-V on a cluster": 2.5}}, {"celsius": 200, "log10_per_second": {"r²SCAN+rVV10": null, "HSE06-D3(BJ)": null, "rev-vdW-DF2": null, "RPBE": null, "ωB97M-V on a cluster": 4.6}}]}]}, "notes": ["A separate search over sites and conformers found no product of this equation alone that lies more than 0.05 eV below this path's.", "CCSD(T) on a cluster gave no energy for the arriving gas and the saddle. Its T₁ diagnostic of 0.036 is too large for one reference to be trusted."], "states": {"about": "All of these are r²SCAN+rVV10's, unless a key names another method. An atom's number is its place in the cell, and a bonded neighbour is any atom within about 1.3 times the sum of the covalent radii, which at a saddle can be a mere contact. Energies count from the surface before the step, with any arriving gas far away. An imaginary wavenumber is from DFT's curvature along a direction that the optimiser's model gave, so its size is a lower limit. Stiff vibrations are the harmonic ones above 1300 cm⁻¹, of the atoms around the reacting bonds alone. Bader's charges are left out where their basins were doubtful, and on a slab with covalent bonds between like atoms, where their signs can mislead. Löwdin's are on another scale, and are too positive by the electrons that their orbitals miss, as their mean shows. Atoms' moments are Hirshfeld's. A slab's gap and edges are those of the whole thin slab at its k-points, surface states and underside included, so they aren't the material's own. Those points omit Γ, so they can overstate even the slab's gap, and serve only to compare states. Where a molecule has no bound empty level, its LUMO is a state of its box. The dipole is the whole cell's, and is positive where its positive end is on top.", "in_order": [{"state": "the surface before the step", "is": "a minimum", "lengths_Å": {"Si55–H79": 1.49}, "stiff_vibrations_per_cm": [2155, 2161], "bonded_neighbours_Å": {"Si55": "H79 1.49, Si42 2.36, Si47 2.36, Si54 2.41", "H79": "Si55 1.49"}, "loewdin_charges_e": {"Si55": 0.15, "H79": -0.04, "mean of all atoms": 0.04}, "gap_eV": {"r²SCAN+rVV10": 1.69, "HSE06-D3(BJ)": 2.12}, "band_edges_from_the_vacuum_eV": {"r²SCAN+rVV10": {"highest_filled": -5.24, "lowest_empty": -3.56}, "HSE06-D3(BJ)": {"highest_filled": -5.49, "lowest_empty": -3.37}}, "dipole_e_Å": 0.04}, {"state": "the arriving gas", "is": "a molecule of VCl₄", "lengths_Å": {"V81–Cl82": 2.13}, "bonded_neighbours_Å": {"V81": "Cl84 2.13, Cl83 2.13, Cl85 2.13, Cl82 2.13", "Cl82": "V81 2.13"}, "loewdin_charges_e": {"V81": 1.13, "Cl82": -0.24, "mean of all atoms": 0.03}, "moments_muB": {"molecule": 1.0, "V81": 0.94}, "homo_lumo_gap_eV": {"r²SCAN+rVV10": 0.64, "HSE06-D3(BJ)": 2.49}}, {"state": "the path's start", "is": "a minimum", "energy_eV": -0.39, "lengths_Å": {"H79–Cl82": 2.98, "V81–Si55": 4.23, "Si55–H79": 1.48, "V81–Cl82": 2.16}, "stiff_vibrations_per_cm": [2163, 2207], "bonded_neighbours_Å": {"Si55": "H79 1.48, Si47 2.36, Si42 2.36, Si54 2.40", "H79": "Si55 1.48", "V81": "Cl85 2.14, Cl83 2.15, Cl84 2.16, Cl82 2.16", "Cl82": "V81 2.16"}, "loewdin_charges_e": {"Si55": 0.17, "H79": -0.07, "V81": 1.12, "Cl82": -0.3, "mean of all atoms": 0.04}, "moments_muB": {"cell": 1.0, "V81": 1.15}, "gap_eV": {"r²SCAN+rVV10": 0.01, "HSE06-D3(BJ)": 0.13}, "dipole_e_Å": -0.39}, {"state": "the saddle", "is": "a saddle", "energy_eV": 0.86, "lengths_Å": {"H79–Cl82": 1.53, "V81–Si55": 2.58, "Si55–H79": 1.87, "V81–Cl82": 2.53}, "angles_deg": {"Si55–H79–Cl82": 175, "V81–Cl82–H79": 50, "H79–Si55–V81": 49, "Cl82–V81–Si55": 83}, "imaginary_wavenumber_per_cm": 434, "stiff_vibrations_per_cm": [2190], "bonded_neighbours_Å": {"Si55": "H79 1.87, Si47 2.38, Si42 2.38, Si54 2.41, V81 2.58", "H79": "Cl82 1.53, Si55 1.87, V81 1.94", "V81": "H79 1.94, Cl85 2.16, Cl84 2.17, Cl83 2.20, Cl82 2.53, Si55 2.58", "Cl82": "H79 1.53, V81 2.53"}, "loewdin_charges_e": {"Si55": -0.06, "H79": 0.12, "V81": 1.03, "Cl82": -0.23, "mean of all atoms": 0.04}, "moments_muB": {"cell": 1.0, "V81": 1.03}, "gap_eV": {"r²SCAN+rVV10": 0.17, "HSE06-D3(BJ)": 0.97}, "dipole_e_Å": -0.32}, {"state": "the path's end", "is": "a minimum", "energy_eV": 0.47, "lengths_Å": {"H79–Cl82": 1.3, "V81–Si55": 2.47, "Si55–H79": 3.71, "V81–Cl82": 2.81}, "stiff_vibrations_per_cm": [2180, 2599], "bonded_neighbours_Å": {"Si55": "Si42 2.36, Si47 2.38, Si54 2.41, V81 2.47", "H79": "Cl82 1.30", "V81": "Cl85 2.17, Cl83 2.17, Cl84 2.18, Cl82 2.81, Si55 2.47", "Cl82": "H79 1.30, V81 2.81"}, "loewdin_charges_e": {"Si55": -0.09, "H79": 0.26, "V81": 1.0, "Cl82": -0.11, "mean of all atoms": 0.04}, "moments_muB": {"cell": 1.0, "V81": 1.04}, "gap_eV": {"r²SCAN+rVV10": 0.34, "HSE06-D3(BJ)": 1.24}, "dipole_e_Å": -0.18}, {"state": "the surface after the step", "is": "a minimum", "lengths_Å": {"V81–Si55": 2.45}, "stiff_vibrations_per_cm": [2172], "bonded_neighbours_Å": {"Si55": "Si42 2.37, Si47 2.38, Si54 2.41, V81 2.45", "V81": "Cl85 2.13, Cl84 2.15, Cl83 2.15, Si55 2.45"}, "loewdin_charges_e": {"Si55": -0.11, "V81": 1.01, "mean of all atoms": 0.04}, "moments_muB": {"cell": 1.0, "V81": 1.03}, "gap_eV": {"r²SCAN+rVV10": 0.36, "HSE06-D3(BJ)": 1.21}, "band_edges_from_the_vacuum_eV": {"r²SCAN+rVV10": {"highest_filled": -5.5, "lowest_empty": -5.14}, "HSE06-D3(BJ)": {"highest_filled": -5.75, "lowest_empty": -4.54}}, "dipole_e_Å": -0.13}, {"state": "the leaving gas", "is": "a molecule of HCl", "lengths_Å": {"H79–Cl82": 1.28}, "stiff_vibrations_per_cm": [2969], "bonded_neighbours_Å": {"H79": "Cl82 1.28", "Cl82": "H79 1.28"}, "loewdin_charges_e": {"H79": 0.28, "Cl82": -0.19, "mean of all atoms": 0.05}, "homo_lumo_gap_eV": {"r²SCAN+rVV10": 7.77, "HSE06-D3(BJ)": 8.29}}]}, "structures": {"about": "Positions in Å of the reacting groups and the atoms that hold them, with the vacuum along +z. The slab is periodic in its plane, so two bonded atoms may be printed a cell apart. The minima and saddles are r²SCAN+rVV10's.", "the path's start": "Si42 6.87 9.43 13.74; Si47 9.59 12.15 13.74; Si54 10.39 8.64 14.93; Si55 8.69 10.33 14.94; H79 8.38 10.66 16.35; V81 6.98 11.99 18.43; Cl82 5.53 10.99 17.18; Cl83 8.33 10.59 19.35; Cl84 8.03 13.46 17.24; Cl85 5.95 13.00 20.02", "the saddle": "Si42 6.86 9.41 13.69; Si47 9.60 12.17 13.75; Si54 10.38 8.61 14.95; Si55 8.68 10.32 14.93; H79 7.13 10.64 15.93; V81 8.36 11.07 17.37; Cl82 5.91 11.01 16.76; Cl83 10.55 10.99 17.58; Cl84 8.17 13.22 17.54; Cl85 7.95 9.36 18.63", "the path's end": "Si42 6.88 9.44 13.73; Si47 9.60 12.15 13.74; Si54 10.39 8.63 14.93; Si55 8.68 10.33 14.97; H79 5.50 9.63 16.73; V81 8.40 10.91 17.35; Cl82 5.63 10.91 16.91; Cl83 10.54 10.97 17.75; Cl84 7.95 13.03 17.46; Cl85 7.89 8.99 18.24"}, "run_times": ["search for the step's paths with the learned potential PET-MAD and D3(BJ) (85 atoms): 3,211 s on 16 vCPUs (AMD EPYC).", "first guesses at the step's saddles with the learned potential PET-MAD and D3(BJ) (85 atoms): 441 s on 16 vCPUs (AMD EPYC).", "searches for saddles and their ends with a learned potential, and not DFT, 3 runs (85 atoms): 10 to 98 s each on one shared H100.", "turning groups about their bonds, with no energies: 2 s on 4 vCPUs (AMD EPYC).", "relaxations with a learned potential, and not DFT, 2 runs (83 to 85 atoms): 17 to 22 s each on one shared H100.", "checks of the proposed structures with the learned potential PET-MAD and D3(BJ), 2 runs (85 atoms): 24 to 50 s each on 8 vCPUs (AMD EPYC).", "r²SCAN+rVV10 relaxation in our DFT code, with the learned potential PET-MAD choosing the steps, 8 runs (80 to 85 atoms): 26 to 2,402 s each on 16 vCPUs (AMD EPYC, Intel Xeon).", "r²SCAN+rVV10 single point in our DFT code, with a search for lower electronic states, 11 runs (80 to 85 atoms): 51 to 1,109 s each on 16 vCPUs (AMD EPYC, AMD EPYC 9755, Intel Xeon, Intel Xeon 6975P-C).", "r²SCAN+rVV10 relaxation of a molecule in our DFT code, with the learned potential PET-MAD choosing the steps, 2 runs (2 to 5 atoms): 37 to 114 s each on 8 vCPUs (AMD EPYC, Intel Xeon).", "r²SCAN+rVV10 single point of a molecule in our DFT code, with a search for lower electronic states, 2 runs (2 to 5 atoms): 21 to 101 s each on 8 vCPUs (AMD EPYC 9755, Intel Xeon).", "r²SCAN+rVV10 search for saddles and their ends in our DFT code, with the learned potential PET-MAD choosing the steps (85 atoms): 3,256 s on 16 vCPUs (AMD EPYC).", "search for the lowest product with the learned potential PET-MAD and D3(BJ) (85 atoms): 99 s on 16 vCPUs (AMD EPYC).", "rev-vdW-DF2 single point of a molecule in our DFT code, with a search for lower electronic states, 2 runs (2 to 5 atoms): 18 to 82 s each on 8 vCPUs (AMD EPYC 9755).", "RPBE single point of a molecule in our DFT code, with a search for lower electronic states, 2 runs (2 to 5 atoms): 8 to 36 s each on 8 vCPUs (AMD EPYC 9755).", "HSE06-D3(BJ) single point of a molecule in our DFT code, with a search for lower electronic states (5 atoms): 14 s on one H100.", "HSE06-D3(BJ) single point of a molecule in our DFT code, with a search for lower electronic states (2 atoms): 15 s on 8 vCPUs (AMD EPYC 9755).", "rev-vdW-DF2 single point in our DFT code, with a search for lower electronic states (80 atoms): 31 s on 16 vCPUs (AMD EPYC).", "RPBE single point in our DFT code, with a search for lower electronic states (80 atoms): 25 s on 16 vCPUs (AMD EPYC).", "HSE06-D3(BJ) single point in our DFT code, with a search for lower electronic states (80 atoms): 15 s on one H200.", "rev-vdW-DF2 single points on 4 structures in our DFT code, with a search for lower electronic states (85 atoms): 469 s on 16 vCPUs (AMD EPYC).", "RPBE single points on 4 structures in our DFT code, with a search for lower electronic states (85 atoms): 553 s on 16 vCPUs (Intel Xeon).", "HSE06-D3(BJ) single points on 4 structures in our DFT code, with a search for lower electronic states (85 atoms): 148 s on one H100.", "r²SCAN+rVV10 force constants by finite differences in our DFT code, 5 runs (80 to 85 atoms): 186 to 3,140 s each on 16 vCPUs (AMD EPYC, Intel Xeon).", "r²SCAN+rVV10 force constants by finite differences in our DFT code, 2 runs (2 to 5 atoms): 44 to 317 s each on 8 vCPUs (AMD EPYC 9755).", "single points of a molecule or a capped cluster in HSE06-D3(BJ), ωB97M-V, r²SCAN+rVV10, in a triple-zeta basis, in our DFT code, 7 runs (2 to 19 atoms): 3 to 346 s each on 8 vCPUs (AMD EPYC, Intel Xeon).", "CCSD(T) of a molecule or a capped cluster in a triple-zeta basis, with MP2 in a quadruple-zeta one, in our DFT code, 2 runs (2 to 14 atoms): 6 to 36 s each on 8 vCPUs (AMD EPYC, Intel Xeon).", "CCSD(T) of a molecule or a capped cluster in a triple-zeta basis, with MP2 in a quadruple-zeta one, in our DFT code, 2 runs (5 to 17 atoms): 715 to 2,620 s each on 16 vCPUs (Intel Xeon).", "CCSD(T) of a molecule or a capped cluster in a triple-zeta basis, with MP2 in a quadruple-zeta one, in our DFT code, 3 runs (19 atoms): 3,335 to 9,993 s each on 32 vCPUs (AMD EPYC, Intel Xeon)."]}